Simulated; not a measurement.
{"formula": "Ba2GeO4", "space_group": "Pnma", "property": "band gap under pressure", "method": {"name": "r²SCAN, from cells of slightly less and more volume with the shape and atoms relaxed, at 0 K", "program": "dft", "known_error": "In our tests of r²SCAN on nine mostly stiff crystals without moments, the gap's dE/d ln V was on average 1.0 eV from the measured one and its dE/dP 7 meV per GPa, though a soft crystal's error per GPa can be many times that."}, "notes": ["The remaining notes are on the crystal's structure and ground state.", "The gap in r²SCAN is typically 20 to 30% too narrow, by our tests."], "caution": "The crystal's structure or ground state is in some doubt; see the notes after the results.", "structure": {"cell": {"a": 12.64, "b": 7.823, "c": 5.587}, "sites": [["Ba", "4a", 0, 0, 0], ["Ba", "4c", 0.2154, 0.25, 0.4849], ["Ge", "4c", 0.3997, 0.25, 0.9343], ["O", "4c", 0.0299, 0.25, 0.6899], ["O", "4c", 0.4065, 0.25, 0.2483], ["O", "8d", 0.1647, 0.5687, 0.311]], "relaxed_in": "r²SCAN", "starting_structure": "a calculated one from the Materials Project"}, "values": {"gap_slope_with_pressure_meV_per_GPa": 39.4, "gap_slope_with_log_volume_eV": -2.44, "least_direct_gap_slope_with_log_volume_eV": -2.44, "hydrostatic_bulk_modulus_GPa": 61.9}, "ground_state": {"method": "r²SCAN", "program": "dft", "energy_above_hull_meV_per_atom": 72, "band_gap_eV": 3.5, "magnetic_order": "none"}, "notes_on_the_results": {"notes": ["With 2% less and more volume (steps of 0.02 in ln V), and the shape and atoms relaxed, the pressure changes by +1.28 and −1.20 GPa, which is a bulk modulus of 61.9 GPa. Each 1% of volume changes a by 0.58%, b by 0.18% and c by 0.24%.", "The r²SCAN gap changes by +49 meV when squeezed and by −49 meV when stretched, so dE/d ln V is −2.44 eV and dE/dP is 39.4 meV per GPa.", "The gap stays direct, so the least direct gap has nearly the same slope.", "The remaining notes are on the crystal's structure and ground state.", "The crystal lies 72 meV per atom above another structure of this formula, one from the Materials Project in space group P2_1/c."]}, "run_times": {"this_property": ["r²SCAN relaxation in a fixed cell, 8 runs (28 atoms, 105 k-points): from 14 s (3 steps) to 41 s (4 steps) on 16 vCPUs, summing to 3.2 min.", "r²SCAN single point with band energies, 3 runs (28 atoms, 16 k-points, bands at 27 k-points): 8 to 10 s each on 16 vCPUs (AMD EPYC), summing to 26 s.", "Together these used 58 vCPU-minutes."]}}